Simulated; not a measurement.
{"formula": "CdRuO4", "space_group": "P2/c", "property": "electric field gradients and quadrupole couplings", "method": {"name": "r²SCAN", "program": "dft", "known_error": "In our tests on 74 crystals, none a known magnet or with a U, 83 quadrupole couplings lay typically 10% from the measured ones, but small ones can be far off, and in four salts with nearly degenerate d orbitals Fe's Mössbauer splittings were mostly 1.6 to 3 times too large."}, "notes": ["The gradients are for atoms at rest. Vzz is the tensor's principal value of largest size. A coupling is the size of eQVzz/h, for the isotope's tabulated quadrupole moment Q (Stone, IAEA, INDC(NDS)-0833, 2021). A site's number counts its element's sites in the structure's order.", "The remaining notes are on the crystal's structure and ground state.", "r²SCAN can choose the wrong magnetic order, or give one to a crystal that really has none."], "caution": "Some of these results are doubtful; see the notes after them.", "values": {"sites": {"Cd": {"Vzz_1e21_V_per_m2": 5.8, "asymmetry": 0.8}, "Ru": {"Vzz_1e21_V_per_m2": -10.1, "asymmetry": 0.26, "isotope": "101Ru", "quadrupole_coupling_size_MHz": 112, "highest_NQR_line_MHz": 33.1}, "O1": {"Vzz_1e21_V_per_m2": 5.67, "asymmetry": 0.74, "isotope": "17O", "quadrupole_coupling_size_MHz": 3.51, "highest_NQR_line_MHz": 0.969}, "O2": {"Vzz_1e21_V_per_m2": -6.87, "asymmetry": 0.58, "isotope": "17O", "quadrupole_coupling_size_MHz": 4.25, "highest_NQR_line_MHz": 1.2}}}, "structure": {"cell": {"a": 4.997, "b": 5.704, "c": 5.188, "beta": 93.36}, "sites": [["Cd", "2e", 0, 0.1888, 0.25], ["Ru", "2f", 0.5, 0.6584, 0.25], ["O", "4g", 0.2472, 0.1446, 0.6239], ["O", "4g", 0.3064, 0.3928, 0.061]], "relaxed_in": "r²SCAN", "starting_structure": "a calculated one from the Open Quantum Materials Database"}, "ground_state": {"method": "r²SCAN", "program": "dft", "energy_above_hull_meV_per_atom": 77, "magnetic_order": "antiferromagnetic"}, "notes_on_the_results": {"notes": ["By Löwdin's projections, O1's p orbital along the axis of Vzz holds 1.51 electrons, and the two across it 1.66 each on average; O2's p orbital along the axis of Vzz holds 1.75 electrons, and the two across it 1.60 each on average. These counts move charge from anions to cations, so they compare only between sites with like neighbours, and to about 0.03 electron. In our tests an imbalance of under 0.2 electron followed the gradient poorly.", "The gradients are those of the magnetic state, whose order, uneven filling of the orbitals or slight distortion can give a site a gradient or an asymmetry that the structure's symmetry forbids. Where it makes a site's atoms differ, the largest is given. Vzz runs from +5.21 to +5.67 at O1. An NQR line leaves out the hyperfine field of that order, which would split it.", "Where the asymmetry is near 1, Vzz's sign and axis say little.", "The remaining notes are on the crystal's structure and ground state.", "In its magnetic order, a distortion strains the crystal by up to 0.4% and shifts atoms by up to 0.03 Å, which is averaged out in the structure that is given.", "Without a U, the gap in r²SCAN of a compound with moments on an open d shell can be several times too narrow.", "The ground state leaves out spin–orbit coupling, which is strong on Ru, and can change or remove the moments, and with them the order and any gap."]}, "run_times": {"this_property": ["r²SCAN single point with electric field gradients (24 atoms, 128 k-points, spin-polarised): 38 s on 16 vCPUs (Intel Xeon).", "r²SCAN single point (24 atoms, 128 k-points, spin-polarised): 70 s on 16 vCPUs (Intel Xeon).", "Together these used 29 vCPU-minutes."]}}